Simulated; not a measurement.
{"molecule": "Ru(dmbd)(CO)3", "what": "The cross section and rate for the ionisation of tricarbonyl(2,3-dimethylbutadiene)ruthenium by electrons, with its polarisability, in the gas", "formula": "C9H10O3Ru", "ligands": {"dmbd": "2,3-dimethylbutadiene", "CO": "carbonyl"}, "about": "Each species is calculated as one molecule in vacuum, in its lowest form found. Molecules are chosen to fill series, and some have never been made.", "series": ["The ions of Ru(CO)3L (L neutral), in the gas", "The ions of Ru(dmbd)(CO)ₙ, in the gas"], "method": {"structure": "The lowest form found of the neutral, a singlet, from starts that the learned potential OrbMol-v2 proposed. It was relaxed in ωB97X-D3(BJ), in PySCF.", "cross_section": "The binary-encounter-Bethe (BEB) model of Kim and Rudd (Phys. Rev. A 50, 3954), a formula with no fitted constant, on the binding and kinetic energies of Hartree–Fock orbitals from PySCF 2.15.1. Those are in def2-TZVP. The level with the largest share (93%) of the orbital that ωB97X-D3(BJ)'s ion lacks is moved to ωB97M-V's vertical ionisation energy, as is any that lies above that, and the others keep Hartree–Fock's energies, which are often too deep. The rates depend strongly on those levels, so they're rougher than the peak. It's the total over all the ions that a collision gives, but leaves out excitation followed by autoionisation. Orbitals of like energies are listed together. Atoms beyond Ne have that basis uncontracted, and SBKJC core potentials, after Huo and Kim (Chem. Phys. Lett. 319, 576). Ionisation from those cores is left out.", "on_G₀W₀'s_levels": "The same sum, on ωB97X-D3(BJ)'s orbitals in that basis, with their binding energies from PySCF's G₀W₀ (density-fitted, by analytic continuation), and with no level moved. Each estimates a band of the photoelectron spectrum, without spin–orbit coupling, though beyond about 20 eV a real band often breaks up into satellites. Levels that DFT puts deeper than 40 eV only keep DFT's energies, and are marked so. A level's make-up is Löwdin's, in the free atoms' orbitals.", "dipole_and_polarisability": "ωB97M-V without its VV10 term, in PySCF, with all electrons in x2c-TZVPPall and diffuse functions. The polarisability is the electronic part alone, from the dipole in small static fields."}, "checks_against_measurements": ["On 1 measured peak cross section of a transition metal's compound, BEB on Hartree–Fock's levels is off by 0.30 Å² (2.0%), but that is too few to judge. BEB on G₀W₀'s levels is off by 9.7%.", "The rates, and the cross sections away from the peak, aren't checked.", "On 23 measured first photoelectron bands of transition metals' compounds (mostly closed shells), G₀W₀ is off by a mean of 0.25 eV (2.6%) and at most 0.7 eV, which passes the limit of 5% that was set beforehand. Their deeper levels aren't checked.", "On 16 measured polarisabilities (of hydrides, halides, three metallocenes and OsO4), ωB97M-V is off by a mean of 0.31 Å³ (3.6%), which passes the limit of 6% that was set beforehand, as do its trends. It had no case like this one, so this counts as unchecked."], "vertical_ionisation_energy_eV": {"ωB97M-V": 8.07, "PBE0-D3(BJ)": 8.08, "r²SCAN-D4": 8.09, "B2GP-PLYP-D3(BJ)": 8.33}, "Hartree–Fock_orbitals_[binding_eV,kinetic_eV,electrons]": [[8.4, 40.5, 2, "moved to the ionisation energy"], [9.9, 37.1, 2], [10.3, 52.0, 2], [11.2, 60.4, 4], [11.9, 38.9, 2], [13.9, 34.9, 4], [14.5, 34.8, 2], [15.0, 29.0, 4], [15.6, 27.6, 2], [16.4, 28.3, 2], [17.0, 35.6, 2], [17.2, 52.7, 6], [17.5, 49.3, 6], [17.7, 49.5, 4], [18.1, 36.2, 2], [18.3, 42.6, 2], [18.7, 36.2, 2], [21.9, 68.2, 6], [23.0, 36.9, 2], [24.9, 38.4, 2], [26.2, 34.7, 2], [27.9, 37.5, 2], [31.0, 38.4, 2], [41.0, 77.5, 6], [60.6, 59.6, 6], [88.0, 37.2, 2], [307.2, 436.0, 18], [562.0, 794.4, 6]], "BEB_cross_section_Å²": {"10 eV": 0.381, "12 eV": 1.27, "15 eV": 3.15, "20 eV": 7.82, "30 eV": 16.2, "50 eV": 23.9, "70 eV": 26.1, "100 eV": 26.1, "200 eV": 21.5, "500 eV": 13.1, "1000 eV": 8.02}, "its_peak": {"eV": 83, "Å²": 26.4}, "BEB_rate_coefficient_for_Maxwellian_electrons_m³_per_s": {"kT = 2 eV": {"value": 7e-16, "with_the_methods'_highest_and_lowest_ionisation_energies": [6.4e-16, 7e-16]}, "kT = 3 eV": {"value": 4.9e-15, "with_the_methods'_highest_and_lowest_ionisation_energies": [4.7e-15, 4.9e-15]}, "kT = 5 eV": {"value": 3e-14, "with_the_methods'_highest_and_lowest_ionisation_energies": [3e-14, 3e-14]}, "kT = 10 eV": {"value": 1.6e-13, "with_the_methods'_highest_and_lowest_ionisation_energies": [1.6e-13, 1.6e-13]}}, "on_G₀W₀'s_levels": {"G₀W₀_levels_[binding_eV,kinetic_eV,electrons,make-up]": [[8.1, 45.1, 2, "46% C 2p, 29% Ru 4d"], [9.0, 54.4, 2, "53% Ru 4d, 26% C 2p"], [9.1, 48.1, 2, "42% C 2p, 38% Ru 4d"], [9.2, 62.3, 2, "76% Ru 4d"], [9.6, 50.6, 2, "43% Ru 4d, 43% C 2p"], [11.0, 36.9, 2, "72% C 2p"], [12.8, 35.6, 4, "69% C 2p, 26% H 1s"], [13.3, 36.0, 2, "72% C 2p, 21% H 1s"], [14.0, 29.9, 4, "60% C 2p, 34% H 1s"], [14.6, 29.3, 2, "61% C 2p, 30% H 1s"], [15.0, 35.1, 2, "52% C 2p, 20% H 1s"], [15.1, 49.6, 2, "33% C 2p, 21% Ru 4d"], [15.5, 53.2, 10, "56% O 2p, 29% C 2p"], [15.7, 44.1, 6, "44% C 2p, 33% O 2p"], [15.7, 47.9, 2, "46% O 2p, 38% C 2p"], [16.4, 29.7, 2, "63% C 2p"], [16.8, 36.9, 2, "48% C 2p, 24% H 1s"], [18.7, 67.1, 6, "46% O 2p, 23% C 2s"], [20.2, 37.2, 2, "36% C 2p, 34% C 2s"], [21.7, 39.6, 2, "51% C 2s, 29% H 1s"], [22.9, 35.3, 2, "43% C 2s, 28% C 2p"], [24.1, 38.4, 2, "57% C 2s, 21% C 2p"], [26.3, 39.2, 2, "69% C 2s"], [34.5, 78.7, 6, "57% O 2s"], [53.6, 60.0, 6, "97% Ru 4p", "DFT's"], [77.1, 37.5, 2, "93% Ru 4s", "DFT's"], [281.1, 435.5, 18, "99% C 1s", "DFT's"], [525.1, 793.7, 6, "100% O 1s", "DFT's"]], "BEB_cross_section_Å²": {"10 eV": 0.68, "12 eV": 2.06, "15 eV": 4.59, "20 eV": 11.0, "30 eV": 20.8, "50 eV": 29.0, "70 eV": 31.1, "100 eV": 30.7, "200 eV": 25.0, "500 eV": 15.0, "1000 eV": 9.15}, "its_peak": {"eV": 78, "Å²": 31.3}, "BEB_rate_coefficient_for_Maxwellian_electrons_m³_per_s": {"kT = 2 eV": 1e-15, "kT = 3 eV": 7.2e-15, "kT = 5 eV": 4.2e-14, "kT = 10 eV": 2.1e-13}, "agreement": "Its first level, at 8.12 eV, is 1% above ωB97M-V's vertical ionisation energy. Its peak is 19% above that on Hartree–Fock's levels, and its rate at kT = 3 eV is 46% above theirs."}, "in_ωB97M-V": {"dipole_moment_D": 2.63, "mean_polarisability_Å³": 22.2}, "atoms_in_ωB97X-D3(BJ)_Å": "Ru 0.000 0.000 0.000; C -1.808 0.086 1.191; C -1.164 1.380 1.228; C -0.726 2.002 2.531; C -0.911 1.984 -0.042; C -0.187 3.298 -0.195; C -1.335 1.219 -1.195; H -1.868 -0.445 2.147; H -2.685 -0.063 0.556; H -0.604 1.229 3.302; H 0.219 2.555 2.443; H -1.500 2.704 2.885; H 0.590 3.447 0.568; H -0.907 4.130 -0.116; H 0.285 3.362 -1.186; H -1.014 1.605 -2.167; H -2.335 0.777 -1.212; C 1.054 -0.676 1.461; O 1.651 -1.062 2.356; C 1.544 0.498 -1.033; O 2.440 0.826 -1.663; C -0.428 -1.658 -0.871; O -0.750 -2.621 -1.392", "run_times": ["ωB97X-D3(BJ) relaxations of a neutral species, with its vibrations, and its single points in four functionals and with spin–orbit coupling, and its ions at that structure, its Hartree–Fock orbitals and its dipole in small fields, in PySCF (23 atoms): 2,162 s on 16 vCPUs (AMD EPYC).", "ωB97X-D3(BJ) single points of a neutral and its cation, with the neutral's Hartree–Fock orbitals and G0W0 levels, in PySCF (23 atoms): 342 s on 16 vCPUs (AMD EPYC)."]}